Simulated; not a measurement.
{"formula": "C11H8Cl3HgN3O", "space_group": "P-1", "property": "orbital make-up of the electronic states", "method": {"name": "r²SCAN+rVV10, with Löwdin's projections of the states", "program": "our DFT code", "known_error": "In our tests on 61 crystals, our DFT code and VASP agreed within 0.05 eV on a centre and 1 point on a share nine times in ten, but another choice of orbitals often changes a share by 10 to 60% of itself, and typically moves a centre by 0.1 eV, or by 0.3 for an early metal's d and 0.7 for a metal's p."}, "notes": ["Our DFT code projects the states on free atoms' orbitals, made orthogonal by Löwdin's method, and our own script averages over energy, so counts and shares are approximate.", "A shell's centre is the mean energy of the middle 80% of its filled states, over all its element's atoms, and its marks are the means around their 10% and 90% points. Its count includes its share of the bonds, so a formally empty shell has one too.", "What a shell has below the lowest energy that is counted, as in the 2s bands of N, O and F, is left out, so its count can be short.", "Energies are from the valence-band top, and states are counted down to −12 eV, or −17 for Hg 5d. A shell may have gaps between its marks, so its centre is a mean and needn't be a level. Weight in a distant band can pull a mark far out, and the centre too.", "The shares of the highest filled and the lowest empty state are means over any states that are degenerate with them. Those within 0.3 eV can differ, since a flatter band nearby can outweigh that state.", "The rest of the states lies in shells that aren't named, such as most elements' outer s, or in no orbital, as between the atoms. Most metals' empty p shells aren't projected on, so their neighbours' counts and shares take in part of that weight.", "These states are calculated without spin–orbit coupling, which would split Hg 5d.", "The remaining notes are on the crystal's structure and ground state.", "The gap in r²SCAN+rVV10 is typically 20 to 30% too narrow, by our tests."], "structure": {"cell": {"a": 3.817, "b": 11.819, "c": 15.455, "alpha": 109.32, "beta": 94.82, "gamma": 100.47}, "sites": [["Hg", "2i", 0.105, 0.336, 0.4835], ["C", "2i", 0.0063, 0.0894, 0.6678], ["C", "2i", 0.0581, 0.7933, 0.9355], ["C", "2i", 0.0623, 0.5446, 0.8692], ["C", "2i", 0.073, 0.0319, 0.3928], ["C", "2i", 0.1104, 0.2822, 0.1534], ["C", "2i", 0.1098, 0.4067, 0.1882], ["C", "2i", 0.2276, 0.6162, 0.9586], ["C", "2i", 0.2289, 0.7416, 0.9916], ["C", "2i", 0.2294, 0.9126, 0.7155], ["C", "2i", 0.3136, 0.0351, 0.7752], ["C", "2i", 0.4522, 0.9289, 0.1326], ["O", "2i", 0.3107, 1.0038, 0.1124], ["N", "2i", 0.0368, 0.8805, 0.6318], ["N", "2i", 0.1984, 0.1222, 0.7516], ["N", "2i", 0.4158, 0.8089, 0.0809], ["H", "2i", 0.0562, 0.8899, 0.9605], ["H", "2i", 0.0864, 0.8391, 0.351], ["H", "2i", 0.2302, 0.0609, 0.4614], ["H", "2i", 0.2497, 0.2425, 0.1961], ["H", "2i", 0.2405, 0.465, 0.2577], ["H", "2i", 0.3175, 0.8414, 0.7356], ["H", "2i", 0.3623, 0.5768, 1.0024], ["H", "2i", 0.4578, 0.2382, 0.8868], ["Cl", "2i", 0.0827, 0.3903, 0.8275], ["Cl", "2i", 0.3002, 0.6002, 0.6118], ["Cl", "2i", 0.4661, 0.707, 0.4142]], "relaxed_in": "r²SCAN+rVV10", "starting_structure": "a measured one from the Crystallography Open Database"}, "values": {"filled_shells": {"Hg 5d": {"electrons_per_atom": 9.9, "centre_eV": -6.35, "lower_mark_eV": -7.1, "upper_mark_eV": -4.4}, "C 2p": {"electrons_per_atom": 2.6, "centre_eV": -5.24, "lower_mark_eV": -9.3, "upper_mark_eV": -1.1}, "O 2p": {"electrons_per_atom": 4.6, "centre_eV": -3.25, "lower_mark_eV": -6.6, "upper_mark_eV": -0.8}, "N 2p": {"electrons_per_atom": 3.4, "centre_eV": -5.24, "lower_mark_eV": -9.7, "upper_mark_eV": -1.5}, "H 1s": {"electrons_per_atom": 0.6, "centre_eV": -6.27, "lower_mark_eV": -9.5, "upper_mark_eV": -3.3}, "Cl 3p": {"electrons_per_atom": 5.4, "centre_eV": -2.92, "lower_mark_eV": -5.8, "upper_mark_eV": -1.6}}, "shares_within_0.3_eV_of_the_valence_band_top_percent": {"C 2p": 69, "N 2p": 15, "O 2p": 9, "Cl 3p": 6, "the rest": 1}, "shares_within_0.3_eV_of_the_conduction_band_bottom_percent": {"N 2p": 50, "C 2p": 42, "O 2p": 5, "the rest": 4}, "shares_of_the_highest_filled_state_percent": {"C 2p": 73, "N 2p": 11, "Cl 3p": 7, "O 2p": 7, "the rest": 1}, "shares_of_the_lowest_empty_state_percent": {"C 2p": 51, "N 2p": 39, "O 2p": 6, "the rest": 4}}, "ground_state": {"method": "r²SCAN+rVV10", "program": "our DFT code", "energy_above_hull_meV_per_atom": 275, "magnetic_order": "none"}, "notes_on_the_results": {"notes": ["The remaining notes are on the crystal's structure and ground state.", "Its volume ends 7% smaller than in the measured structure from which it began. The calculation leaves out thermal and zero-point expansion."]}, "run_times": {"this_property": ["Our DFT code, r²SCAN+rVV10 single point with density of states (54 atoms, 63 k-points, 300-point k-mesh for the density of states): 2.4 min on 16 vCPUs (Intel Xeon)."]}}